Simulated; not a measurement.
{"formula": "C26H32B2N2P2", "space_group": "P-1", "property": "band gap", "method": {"name": "HSE06, without phonons or spin–orbit coupling, but for the values that name the coupling", "program": "dft", "known_error": "In our tests on crystals of molecules or rare-gas atoms, HSE06's gap was 2 to 4.6 eV narrower than our G₀W₀'s and 3.8 narrower than one measured band gap, though 0.3 above one edge of absorption."}, "notes": ["Coordinates of k are in the reciprocal axes of the conventional cell."], "structure": {"cell": {"a": 7.459, "b": 9.266, "c": 9.891, "alpha": 85.2, "beta": 68.99, "gamma": 74.14}, "sites": [["C", "2i", 0.0147, 0.4677, 0.2891], ["C", "2i", 0.1059, 0.3126, 0.3277], ["C", "2i", 0.1237, 0.1409, 0.5071], ["C", "2i", 0.2092, 0.9033, 0.8479], ["C", "2i", 0.2146, 0.7915, 0.7606], ["C", "2i", 0.2463, 0.2095, 0.2216], ["C", "2i", 0.2429, 0.8667, 0.9777], ["C", "2i", 0.266, 0.0319, 0.4091], ["C", "2i", 0.2554, 0.6413, 0.8021], ["C", "2i", 0.2868, 0.7178, 0.0186], ["C", "2i", 0.2946, 0.6053, 0.9304], ["C", "2i", 0.3281, 0.0675, 0.2634], ["C", "2i", 0.3896, 0.5144, 0.5116], ["H", "2i", 0.0148, 0.5512, 0.3618], ["H", "2i", 0.096, 0.4934, 0.178], ["H", "2i", 0.0698, 0.118, 0.6222], ["H", "2i", 0.1797, 1.0197, 0.8157], ["H", "2i", 0.1853, 0.8211, 0.6607], ["H", "2i", 0.211, 0.2883, 0.8907], ["H", "2i", 0.2354, 0.9551, 0.0463], ["H", "2i", 0.2905, 0.2408, 0.1086], ["H", "2i", 0.3158, 0.6894, 0.1188], ["H", "2i", 0.329, 0.9223, 0.4445], ["H", "2i", 0.3302, 0.4885, 0.9606], ["H", "2i", 0.3206, 0.2145, 0.6832], ["H", "2i", 0.3294, 0.6255, 0.4751], ["H", "2i", 0.365, 0.4328, 0.4506], ["H", "2i", 0.44, 0.9849, 0.1847], ["H", "2i", 0.4965, 0.2799, 0.7656], ["B", "2i", 0.3278, 0.2965, 0.7694], ["P", "2i", 0.2443, 0.4925, 0.7008], ["N", "2i", 0.0452, 0.2783, 0.4687]], "relaxed_in": "r²SCAN+rVV10", "starting_structure": "a measured one from the Crystallography Open Database"}, "values": {"band_gap_eV": 4.89, "gap_type": "indirect", "valence_top_at": "zone-boundary point k = (0.5, 0, 0)", "conduction_bottom_at": "Γ", "least_direct_gap_eV": 4.92, "least_direct_gap_at": "Γ", "band_gap_with_spin_orbit_eV": 4.89}, "ground_state": {"method": "r²SCAN+rVV10", "program": "dft", "energy_above_hull_meV_per_atom": 213, "band_gap_eV": 4.05, "magnetic_order": "none"}, "notes_on_the_results": {"notes": ["Spin–orbit coupling doesn't change the gap in r²SCAN on this structure, and so is taken not to change HSE06's."]}, "run_times": {"this_property": ["HSE06 single point with band energies (64 atoms, 12 k-points, bands at 6 k-points): 37 s on 32 vCPUs (Intel Xeon).", "r²SCAN single point, 2 runs (64 atoms): 12 s (18 k-points) and 23 s (75 k-points) on 16 vCPUs (Intel Xeon).", "r²SCAN single point with band energies, 3 runs (64 atoms, 18 k-points): from 9 s (bands at 15 k-points) to 23 s (bands at 77 k-points) on 16 vCPUs, summing to 43 s.", "r²SCAN+SOC single point with band energies (64 atoms, 18 k-points, with a search for the band edges over many further k-points): 15 s on 16 vCPUs (AMD EPYC).", "Together these used 45 vCPU-minutes.", "Of these, the runs added for a study of the band edges with spin–orbit coupling (methods run: r²SCAN, r²SCAN+SOC) used 25 vCPU-minutes.", "A calculation may also rest on runs that weren't added for it."]}}